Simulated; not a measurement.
{"series": "Guests making the same hops into vacancies of amorphous TaN, in which only the guest changes", "guest": "Zn", "host": "amorphous TaN", "what": "One Zn atom on a site of Ta, hopping into a vacancy of that site's element beside it. A real glass needn't diffuse by vacancies, which can close up, above all when it's warm.", "method": "Plane-wave PAW DFT in our DFT code, in neutral cells at the host's own lattice, with a Gaussian smearing of 0.1 eV and no vibrational terms. r²SCAN relaxed the atoms to about 0.025 eV/Å, and ran climbing-image elastic bands to 0.06, at the one k-point (¼, ¼, ¼) and without the program's default test that a top has only one unstable direction. Its energies are single points with a search for lower electronic states, on a shifted 2×2×2 mesh, with a smooth cutoff centred on 510 eV, and are extrapolated to no smearing. PBEsol and RPBE have the same structures, scaled to the host's volume in that functional, with no relaxation or search of their own, so a very low barrier can come out negative. They start from r²SCAN's state, or for a foreign guest from V to Ni afresh, with a moment on it.", "search": "The learned potential PET-MAD-S 1.6 tried 24 random vacancies, each with up to three of its nearest like atoms. 23 stayed open at both ends of a hop with a barrier, and each took its easiest such hop. r²SCAN ran 12 of them for the host's own atom, and these are among those that it confirmed. So they aren't a fair sample of all its sites, and probably favour that atom over a guest. A guest starts from that atom's band. The potential also relaxed three bowed paths for it, and r²SCAN ran the lowest that went another way, if that was about as low. Other neighbours' hops, and the vacancy's way back round the guest, weren't tried.", "definitions": "The substitution energy is that of exchanging a host atom for the guest, with both elements as reservoirs. It and the binding count from any lower state to which the host relaxed once its atom was put back (host_settled_by_eV). A vacancy's formation energy is against its own element too. The binding is positive where the guest makes the vacancy cheaper to form. The barrier is the path's top over its start. The activation over the host's own atom is the guest's barrier, less that atom's on the same hop and less the binding. An element's reference is its crystal, relaxed in each functional: hexagonal close-packed Zn; body-centred cubic Ta. A rate is (kT/h) exp(−barrier/kT), with that prefactor assumed, for a guest that is already at the start. It ignores the hop back, and so is no rate of diffusion. Neighbours lie within 0.45 Å of the sum of the two covalent radii. Charges and volumes are Bader's, and are null where the program warned of unstable basins at or beside the guest, and for Be, whose charges proved erratic. Moments are Hirshfeld's, and in a host that is otherwise no magnet a small one on the cell alone may be an artefact. atoms_near lists those within 3.6 Å of the guest, by their x, y and z from it in Å. band is at the one k-point, and gives each image's distance of the guest from its start in Å, and its energy in eV. Of the other bands, an unfinished one was usually stopped as too high, so its top is no saddle, and one to no well ends under 0.05 eV below its top. band's_warnings are the program's own codes. estimated_change_at_a_relaxed_volume_eV comes from the pressures and the bulk modulus, and isn't included in any value.", "lab_check": "This sort of host hasn't been checked. In metallic glasses, changes between guests in the main method's mean activation over the host's own atom missed those in measured activation energies of diffusion by 105% of their size.", "known_errors": "Sites differ, and one guest's barriers in one host scatter by a median 60% of their mean. A missed path leaves a barrier too high. Twice as many bowed paths from another seed moved 48 barriers by a mean of 0.000 eV (0.0% of their mean size). Going from the one k-point to the mesh moved 1309 barriers of voids and vacancies by a mean of 0.05 eV (5% of their mean size), and a 3×3×3 mesh then moved 16 voids' barriers by a mean of 0.02 eV (1% of their mean size). VASP's r²SCAN, on the same structures, differed from 23 barriers by a mean of 0.005 eV (0.5% of their mean size). The test of a top's order left 13 voids' barriers unchanged, 12 of them in metallic glasses. Three more, in trial cells of nitrides, gave no comparison, as the repeat found a lower start. No larger cell was tried.", "the_host": {"cells": "3 periodic cells with no surface, chosen from four or five for a low energy and no strong Bragg peak, though so small a cell can be partly ordered or demixed. Learned potentials quenched them from the melt (NEP89, under 1 GPa, at about 600 K/ps; PET-MAD-S 1.6 at about 300 K/ps), with springs to keep hot anions from pairing. The learned PET-MAD-S 1.6 annealed each briefly and kept whichever of 430 or more local disturbances, swaps of unlike atoms among them, lowered it, and r²SCAN relaxed it to about zero stress. Such a glass can still settle further, and a deposited film can be more porous, less pure or crystalline.", "atoms_in_a_cell": {"N": 56, "Ta": 56}, "in_r²SCAN_without_spin": {"density_g_cm3": 13.41, "one_cell's_rough_bulk_modulus_GPa": 250, "states_at_the_Fermi_level_per_eV_and_atom": 0.26, "mean_Bader_charges_e": {"N": -1.7, "Ta": 1.7}}}, "over_the_hops": {"on_Ta_sites": {"substitution_energy_eV": {"count": 3, "mean": {"r²SCAN": 2.26, "PBEsol": 2.64, "RPBE": 2.2}, "r²SCAN's_range": [1.96, 2.56], "r²SCAN's_standard_error": 0.17, "methods'_agreement_beyond_0.05_eV": {"on_each_member's_sign": {"agree": 3, "disagree": 0}, "on_each_pair's_order": {"agree": 2, "disagree": 0, "too_close_to_tell": 1}}}, "binding_to_the_vacancy_eV": {"count": 1, "mean": {"r²SCAN": 0.3, "PBEsol": 0.47, "RPBE": 0.37}, "methods'_agreement_beyond_0.05_eV": {"on_each_member's_sign": {"agree": 1, "disagree": 0}}}, "barrier_eV": {"count": 1, "mean": {"r²SCAN": 0.12, "PBEsol": 0.12, "RPBE": 0.02}, "methods'_agreement_beyond_0.05_eV": {"on_each_member's_sign": {"agree": 0, "disagree": 0, "too_close_to_tell": 1}}}, "activation_over_the_host's_own_atom_eV": null}}, "hops": [{"hop": 1, "cell": 1, "between_sites_of": "Ta", "no_binding": "Beside the vacancy the guest led to an arrangement that is lower for the host's own atom too, and that gain would count as binding.", "barrier_eV": {"r²SCAN": 0.12, "PBEsol": 0.12, "RPBE": 0.02}, "end_over_start_eV": {"r²SCAN": -0.53, "PBEsol": -0.44, "RPBE": -0.56}, "substitution_energy_eV": {"r²SCAN": 2.56, "PBEsol": 2.79, "RPBE": 2.48}, "barrier_of_the_host's_own_atom_eV": {"r²SCAN": 1.26, "PBEsol": 1.33, "RPBE": 1.25}, "vacancy's_formation_energy_with_no_guest_eV": {"r²SCAN": 1.42, "PBEsol": 1.67, "RPBE": 1.04}, "log10_of_the_hop's_rate_per_s": {"100 °C": {"r²SCAN": 11.3, "PBEsol": 11.2, "RPBE": 12.6, "spread": 1.4}, "400 °C": {"r²SCAN": 12.3, "PBEsol": 12.2, "RPBE": 13.0, "spread": 0.8}}, "host_settled_by_eV": {"r²SCAN": 0.24}, "in_r²SCAN": {"with_no_vacancy": {"distance_from_the_site_Å": 0.3, "neighbours": {"N": {"count": 4, "shortest_Å": 2.06, "mean_Å": 2.14}, "Ta": {"count": 6, "shortest_Å": 2.67, "mean_Å": 2.98}}, "charge_e": 0.91, "volume_Å³": 10.2, "moment_μB": 0.0}, "at_the_start": {"neighbours": {"N": {"count": 3, "shortest_Å": 1.92, "mean_Å": 2.04}, "Ta": {"count": 6, "shortest_Å": 2.78, "mean_Å": 3.17}}, "charge_e": 1.1, "volume_Å³": 11.8, "moment_μB": 0.0, "atoms_near": "N -1.26 -0.94 -1.11; N -0.89 1.31 1.31; N 1.88 0.81 0.60; N 1.37 -1.93 -0.38; Ta 0.66 2.64 0.57; N -1.25 -1.76 1.78; Ta -0.08 -2.50 -1.82; Ta -2.26 0.04 2.16; N 2.00 1.02 -2.32; Ta 0.33 -3.08 1.23; Ta 3.01 -1.22 0.78; Ta 2.48 -0.99 -2.04; Ta -2.61 -2.25 0.03; N 1.81 -1.94 2.39"}, "at_the_top": {"neighbours": {"N": {"count": 2, "shortest_Å": 1.88, "mean_Å": 1.99}, "Ta": {"count": 3, "shortest_Å": 2.62, "mean_Å": 3.04}}, "charge_e": 0.86, "volume_Å³": 14.4, "moment_μB": 0.0, "atoms_near": "N -1.10 -1.34 -0.73; N -0.71 0.95 1.74; N 2.14 0.44 1.05; Ta 0.86 2.26 0.99; N 1.57 -2.32 0.03; N 2.21 0.62 -1.88; Ta 0.12 -2.88 -1.40; N -0.74 3.13 -0.18; N -1.08 -2.16 2.20; Ta -2.05 -0.35 2.56; Ta 2.67 -1.40 -1.61; N 1.17 -1.73 -2.81; Ta -1.94 2.56 1.51"}, "moving_most_across_the_top": "the guest", "at_the_end": {"neighbours": {"N": {"count": 2, "shortest_Å": 2.02, "mean_Å": 2.18}, "Ta": {"count": 7, "shortest_Å": 2.7, "mean_Å": 3.07}}, "charge_e": 0.15, "volume_Å³": 18.1, "moment_μB": 0.0}, "jump_Å": 2.43, "neighbours_left_behind": 7, "other_atoms_that_moved_over_1_Å": ["N 1.1"], "band": [[0.0, 0.0], [0.6, 0.09], [0.9, 0.04], [1.5, -0.2], [2.0, -0.38], [2.1, -0.35], [2.1, -0.44], [2.2, -0.59], [2.4, -0.7], [2.4, -0.69]], "band's_warnings": ["neb_end_point"], "other_bands'_tops_eV": ["0.09"], "moved_with_spin": false, "rise_in_the_cell's_pressure_from_start_to_top_GPa": 0.35, "estimated_change_at_a_relaxed_volume_eV": {"barrier": -0.02}}}, {"hop": 2, "cell": 2, "between_sites_of": "Ta", "no_barrier": "From both sites the guest relaxed to within 1 Å of one place, so it makes no hop between them.", "substitution_energy_eV": {"r²SCAN": 2.27, "PBEsol": 2.58, "RPBE": 2.31}, "binding_to_the_vacancy_eV": {"r²SCAN": 0.3, "PBEsol": 0.47, "RPBE": 0.37}, "barrier_of_the_host's_own_atom_eV": {"r²SCAN": 1.63, "RPBE": 1.68}, "vacancy's_formation_energy_with_no_guest_eV": {"r²SCAN": 2.39, "PBEsol": 2.97, "RPBE": 1.88}, "in_r²SCAN": {"with_no_vacancy": {"distance_from_the_site_Å": 0.1, "neighbours": {"N": {"count": 4, "shortest_Å": 1.99, "mean_Å": 2.07}, "Ta": {"count": 9, "shortest_Å": 2.92, "mean_Å": 3.11}}, "charge_e": 1.14, "volume_Å³": 9.0, "moment_μB": 0.0}, "at_the_start": {"neighbours": {"N": {"count": 3, "shortest_Å": 1.89, "mean_Å": 2.0}, "Ta": {"count": 3, "shortest_Å": 3.05, "mean_Å": 3.2}}, "charge_e": 1.15, "volume_Å³": 11.8, "moment_μB": 0.0, "atoms_near": "N 1.74 -0.15 -0.73; N -1.56 1.04 0.31; N -0.93 -1.90 0.70; N 1.75 0.89 1.84; N 0.58 2.21 -1.89; Ta -0.47 -2.77 -1.18; N -0.56 0.37 3.07; N 2.10 -1.84 1.51; Ta -1.06 3.02 0.44; N 0.50 -1.86 -2.67; Ta 3.22 -0.19 0.81; Ta 2.52 -1.28 -2.08; Ta 0.59 -3.13 1.58; Ta 0.52 2.21 2.76; Ta -3.16 1.49 -0.79; Ta 1.49 -0.69 3.18; Ta -1.59 -1.49 2.85"}}}, {"hop": 3, "cell": 2, "between_sites_of": "Ta", "no_barrier": "From both sites the guest relaxed to within 1 Å of one place, so it makes no hop between them.", "no_binding": "The guest's places with and without the vacancy are 2.1 Å apart, so the difference between two sites would count as binding.", "doubts": ["At the start, the guest lies over 1 Å from its place in the hop of the host's own atom."], "substitution_energy_eV": {"r²SCAN": 1.96, "PBEsol": 2.55, "RPBE": 1.8}, "barrier_of_the_host's_own_atom_eV": {"r²SCAN": 1.21, "PBEsol": 1.28, "RPBE": 1.1}, "vacancy's_formation_energy_with_no_guest_eV": {"r²SCAN": 2.35, "PBEsol": 2.76, "RPBE": 1.87}, "in_r²SCAN": {"with_no_vacancy": {"distance_from_the_site_Å": 0.5, "neighbours": {"N": {"count": 4, "shortest_Å": 1.96, "mean_Å": 2.13}, "Ta": {"count": 8, "shortest_Å": 2.7, "mean_Å": 3.08}}, "charge_e": 0.9, "volume_Å³": 10.5, "moment_μB": 0.0}, "at_the_start": {"neighbours": {"N": {"count": 3, "shortest_Å": 1.93, "mean_Å": 2.01}, "Ta": {"count": 5, "shortest_Å": 2.7, "mean_Å": 3.09}}, "charge_e": 1.03, "volume_Å³": 11.7, "moment_μB": 0.0, "atoms_near": "N 0.27 -1.91 0.07; N 0.56 1.27 1.39; N -0.90 -0.39 -1.89; N -2.13 0.82 1.24; Ta -0.83 2.49 0.63; N 2.74 -0.61 0.83; Ta -1.53 1.48 -2.13; Ta -0.69 -2.42 -1.80; Ta 1.85 -2.44 1.28; Ta -1.08 -2.86 1.38; N 2.74 2.02 -0.71; Ta 0.55 -0.06 -3.44; Ta 0.99 3.04 -1.46"}}}, {"hop": 4, "cell": 3, "between_sites_of": "Ta", "no_barrier": "From both sites the guest relaxed to within 1 Å of one place, so it makes no hop between them.", "no_binding": "The host seems to have settled around this guest, and that gain would count as the guest's.", "no_substitution_energy": "The host seems to have settled around this guest, and that gain would count as the guest's.", "doubts": ["At the start, the guest lies over 1 Å from its place in the hop of the host's own atom."], "barrier_of_the_host's_own_atom_eV": {"r²SCAN": 2.21, "PBEsol": 2.28, "RPBE": 2.02}, "vacancy's_formation_energy_with_no_guest_eV": {"PBEsol": 2.16, "RPBE": 1.32}, "in_r²SCAN": {"with_no_vacancy": {"distance_from_the_site_Å": 0.2, "neighbours": {"N": {"count": 1, "shortest_Å": 1.99, "mean_Å": 1.99}, "Ta": {"count": 9, "shortest_Å": 2.73, "mean_Å": 2.99}}, "charge_e": 0.12, "volume_Å³": 13.8, "moment_μB": 0.0}, "at_the_start": {"neighbours": {"N": {"count": 1, "shortest_Å": 1.96, "mean_Å": 1.96}, "Ta": {"count": 4, "shortest_Å": 2.78, "mean_Å": 2.88}}, "charge_e": 0.47, "volume_Å³": 15.2, "moment_μB": 0.0, "atoms_near": "N -1.37 -0.22 -1.38; N -1.97 -0.30 1.57; Ta -0.40 0.27 2.74; Ta 2.67 -0.02 -0.85; N 1.37 -0.80 -2.39; N 0.00 2.17 1.93; N 2.08 2.00 -0.44; Ta 1.92 1.52 1.59; Ta -2.88 -0.94 -0.25; N 2.79 -0.33 1.21; N 0.31 -1.61 2.64; N 1.25 -2.98 0.37; N -1.90 2.78 -0.16; Ta -1.46 1.30 -2.77; Ta 1.59 -2.62 -1.60; Ta -1.22 -1.65 -2.85; N -0.26 2.78 -2.24"}}}], "run_times": ["r²SCAN relaxations and elastic bands in our DFT code, for a hop into a vacancy, 5 runs (111 atoms): 43 to 79 s each on one H200.", "searches for lower electronic states, and single points in r²SCAN, PBEsol and RPBE, in our DFT code, 10 runs (111 to 112 atoms): 39 to 142 s each on one H200.", "a search for paths on the learned potential PET-MAD-S 1.6, 4 runs (111 atoms): 66 to 1,068 s each on 4 vCPUs (AMD EPYC).", "r²SCAN relaxations in our DFT code, of a guest on the host's site, 4 runs (112 atoms): 284 to 935 s each on 8 vCPUs (AMD EPYC, Intel Xeon).", "searches for lower electronic states, and single points in r²SCAN, PBEsol and RPBE, in our DFT code, 4 runs (112 atoms): 1,144 to 1,854 s each on 16 vCPUs (AMD EPYC).", "r²SCAN relaxations and elastic bands in our DFT code, for a hop into a vacancy, 3 runs (111 atoms): 271 to 322 s each on 16 vCPUs (AMD EPYC, Intel Xeon).", "r²SCAN relaxation of an element's crystal in our DFT code, 2 runs (1 to 2 atoms): 9 to 11 s each on 8 vCPUs (AMD EPYC).", "PBEsol relaxation of an element's crystal in our DFT code, 2 runs (1 to 2 atoms): 6 to 8 s each on 8 vCPUs (AMD EPYC).", "RPBE relaxation of an element's crystal in our DFT code, 2 runs (1 to 2 atoms): 7 to 9 s each on 8 vCPUs (AMD EPYC).", "searches for lower electronic states, and single points in r²SCAN, PBEsol and RPBE, in our DFT code, 2 runs (112 atoms): 44 s each on one H100."]}